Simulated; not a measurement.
{"formula": "TaRhIr", "space_group": "P6_3/mmc", "property": "plasma frequency and Fermi velocity", "method": {"name": "r²SCAN", "program": "The DFT code and BoltzTraP2 26.3.1", "known_error": "In our tests on 28 metals, its plasma frequencies missed the measured ones by 13% in the median and were mostly too high, most of all in the magnets Fe and FeSn, at 1.7 and 2.6 times the measured."}, "notes": ["BoltzTraP2 interpolated the bands from 189 irreducible k-points. The sums over the Fermi surface are at 300 K, without spin–orbit coupling. The plasma frequency is Drude's, unscreened. All electrons are taken to have one mean free path λ, which isn't calculated. Correlations that make electrons heavier are left out."], "structure": {"cell": {"a": 4.391, "c": 5.454}, "sites": [["Ta", "2c", "1/3", "2/3", 0.25], ["Rh", "2d", "1/3", "2/3", 0.75], ["Ir", "2a", 0, 0, 0]], "relaxed_in": "r²SCAN", "starting_structure": "a calculated one from the Alexandria database"}, "values": {"plasma_frequency_eV": 3.79, "rms_fermi_velocity_1e5_m_per_s": 3.56, "resistivity_times_mean_free_path_1e-16_ohm_m2": 13.0, "lowest_plasma_frequency_eV": 2.95, "highest_plasma_frequency_eV": 5.06, "resistivity_times_mean_free_path_along_best_axis_1e-16_ohm_m2": 7.54, "resistivity_times_mean_free_path_along_worst_axis_1e-16_ohm_m2": 20.6}, "ground_state": {"method": "r²SCAN", "program": "dft", "energy_above_hull_meV_per_atom": 82, "magnetic_order": "none"}, "notes_on_the_results": {"notes": ["The plasma frequency is 2.95 eV in the ab plane and 5.06 along c, with a root mean square of 3.79. On their own k-mesh, these sums have 0.66 states per eV and atom at the Fermi level.", "The resistivity times λ is 20.6 × 10⁻¹⁶ Ω m² in the ab plane and 7.54 along c, with a harmonic mean of 13.0."]}, "run_times": {"this_property": ["r²SCAN single point with band energies, 3 runs (6 atoms, 567 k-points): from 9 s (bands at 80 k-points) to 21 s (bands at 320 k-points) on 4 vCPUs (Intel Xeon), summing to 44 s.", "BoltzTraP2, band interpolation and Boltzmann transport, 2 runs (6 atoms): 4 s (3 bands, 80 irreducible k-points) and 6 s (5 bands, 189 irreducible k-points) on 4 vCPUs (AMD EPYC).", "Together these used 3.6 vCPU-minutes."]}}